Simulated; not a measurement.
{"subject": "a clean grain boundary", "material": "Ru (hcp)", "boundary": "(33-67)[1-100] symmetric tilt boundary", "method": "Plane-wave PAW DFT in our DFT code, at 0 K, without vibrations or spin–orbit coupling. The cell is a periodic bicrystal of 148 atoms, with two equivalent boundaries about 14 Å apart. r²SCAN relaxed its atoms (to 0.01 eV/Å, from a shaken start in place of the program's test for saddles) and its third vector, with the other two held at r²SCAN's bulk lattice. The boundary's energy is the bicrystal's excess over the perfect crystal, on the same k-points in the plane. The work of separation is the energy to part one boundary into two faces in the same repeat, so it has no plastic work and no larger reconstruction. The faces are as the cut leaves them, and may keep part of the boundary. r²SCAN relaxed the faces on a coarser mesh, and their energy is on the bicrystal's. The values in PBEsol and RPBE are single points on r²SCAN's structures, scaled evenly to each method's own bulk volume. The bicrystal's mesh has 48 k-points, a Gaussian smearing of 0.15 eV is extrapolated to none, and the smooth cutoff's middle is 450 eV in r²SCAN, 450 eV in PBEsol and 450 eV in RPBE. The search for lower electronic states was on for these energies.", "search": "Potentials only proposed the structures. 3,795 trials, many with annealing, varied the grains' slide and the boundary's number of atoms, in one coincidence cell alone. Most ran on the learned potential NEP89, and the learned potential PET-MAD ranked the best. The first two searches, which were independent, did not end on the same energy. r²SCAN relaxed 3 candidates, and this is the lowest that ended soundly, or the simplest within 0.003 J/m² plus 0.7% of it. The cut is the weakest that the potential found among 120 flat and wavy ones, with the two weakest compared in r²SCAN.", "lab_check": "This sort missed its lab check, of clean boundaries in metals. The median of three of our higher-energy boundaries stood for a polycrystal. The energies were measured hot, and ours are at 0 K. Works of separation are unchecked.", "our_tests": "These are of samples from all our crystals. Of 62 boundaries searched again, about three times as long and from other seeds, 4 fell by 3 to 5% in energy and no other by over 1%. In 30, grains 1.7 times as thick changed the energy by 1.3% on average (at most 6.5%), and the excess volume by 0.03 Å (10% of its mean). Relaxing 13 again, with no symmetry and the program's own tolerances and test for saddles, left 12 within 0.5%, while one grain of the other transformed. On six, VASP's r²SCAN was within 3% of our DFT code's in the work of separation, and in the energy within 4%, or 0.003 J/m² for a twin of 0.02.", "geometry": {"relation": "The upper grain is the lower one turned by 180° about the boundary's normal.", "disorientation_deg": 73, "lower_grain's_directions": {"x": "[1-100]", "y": "[7 7 -14 -18]"}, "r²SCAN_lattice_constants_A": [2.704, 2.704, 4.262], "in_series": ["symmetric tilt about [1-100], at 107° (the tilt angle, which is 0° on (0001))"]}, "boundary_energy_J_m2": {"r²SCAN": 1.839, "PBEsol": 1.946, "RPBE": 1.677}, "work_of_separation_J_m2": {"r²SCAN": 5.11, "PBEsol": 5.47, "RPBE": 4.26}, "agreement": "The methods agree on the sign of the boundary's energy, and span 15% of r²SCAN's value. The methods agree on the sign of the work of separation, and span 24% of r²SCAN's value.", "r²SCAN_plain_faces": {"about": "r²SCAN relaxed the perfect crystal's slab, 14 Å thick or more and in its smallest repeat, at the flat cut on this plane that the potential found weakest. Where the grains' planes differ, it's the mean of their two slabs. The work to those faces is the work of that cleaving less the boundary's energy.", "work_of_cleaving_the_perfect_crystal_J_m2": 6.92, "work_of_separation_to_those_faces_J_m2": 5.08}, "r²SCAN_form": {"about": "A bond joins atoms within 3.24 Å. An atom is disturbed if its nearest shells, of twelve or more atoms, lie, as a root mean square, over a tenth of the shortest bond from their places in either grain. A hole's radius is the distance from its middle to the nearest nucleus. Counts are for one boundary.", "excess_volume_A3_per_A2": 0.28, "repeat_in_coincidence_cells": 1, "repeat's_area_A2": 74.5, "the_boundary's_plane_is": "a mirror", "disturbed_atoms_per_nm2": 29.5, "net_bonds_missing_per_nm2": 10.7, "bonds_cut_in_separation_per_nm2": 49.7, "shortest_distances_A": {"bicrystal": {"Ru–Ru": 2.3}, "bulk": {"Ru–Ru": 2.64}}, "roomiest_hole's_radius_A": {"bicrystal": 2.26, "bulk": 1.89}}, "r²SCAN_sites": {"about": "The 12 most disturbed of the boundary's unlike sites, and then the bulk's.", "columns": ["element", "height_over_the_boundary_A", "in_each_repeat", "bonds", "shortest_bond_A", "mean_bond_A", "voronoi_volume_A3", "bader_charge_e"], "rows": [["Ru", 0.0, 1, 13, 2.66, 2.91, 16.9, 0.0], ["Ru", 0.0, 1, 11, 2.52, 2.62, 13.5, 0.0], ["Ru", 0.0, 1, 12, 2.66, 2.76, 15.0, 0.0], ["Ru", 0.0, 1, 12, 2.65, 2.71, 14.3, -0.01], ["Ru", 0.0, 1, 12, 2.69, 2.74, 14.8, -0.02], ["Ru", 0.0, 1, 12, 2.6, 2.68, 13.9, 0.0], ["Ru", 1.15, 2, 10, 2.3, 2.6, 13.5, 0.01], ["Ru", 1.35, 2, 11, 2.65, 2.75, 15.5, 0.0], ["Ru", 1.28, 2, 11, 2.56, 2.7, 14.5, 0.01], ["Ru", 1.24, 2, 11, 2.48, 2.65, 13.8, 0.0], ["Ru", 1.26, 2, 11, 2.52, 2.67, 14.1, 0.0], ["Ru", 1.93, 2, 11, 2.52, 2.67, 14.2, -0.04], ["Ru", "bulk", null, 12, 2.64, 2.67, 13.5, 0.0]]}, "r²SCAN_other_forms": [{"repeat_in_coincidence_cells": 1, "boundary_energy_J_m2": 1.868, "excess_volume_A3_per_A2": 0.25}, {"repeat_in_coincidence_cells": 1, "boundary_energy_J_m2": 1.884, "excess_volume_A3_per_A2": 0.26}], "r²SCAN_structure": {"about": "The relaxed bicrystal, in Cartesian Å. One boundary lies at z = 13.68, and the other at about 0.", "cell": [[4.684, 0.0, 0.0], [-2.342, 15.909, 0.0], [0.0, 0.0, 27.357]], "atoms": ["Ru -1.71 15.24 0.00", "Ru 1.51 1.84 0.00", "Ru 0.75 4.43 0.00", "Ru 1.57 7.00 0.00", "Ru 0.79 9.52 0.00", "Ru 1.63 11.99 0.00", "Ru -0.72 12.80 1.15", "Ru 3.14 10.28 1.22", "Ru -0.77 7.77 1.24", "Ru 3.10 5.23 1.26", "Ru 3.87 2.66 1.28", "Ru 3.06 0.12 1.35", "Ru 1.62 13.61 1.93", "Ru 0.79 11.07 2.23", "Ru 1.58 8.53 2.29", "Ru 0.76 5.98 2.33", "Ru 1.55 3.44 2.39", "Ru 0.74 0.95 2.48", "Ru -0.74 14.45 2.97", "Ru -1.57 11.87 3.33", "Ru -0.77 9.32 3.44", "Ru 3.12 6.77 3.49", "Ru 3.89 4.23 3.56", "Ru 3.09 1.72 3.68", "Ru 1.59 15.19 4.02", "Ru 0.79 12.69 4.33", "Ru 1.57 10.14 4.51", "Ru 0.79 7.59 4.58", "Ru 1.54 5.03 4.66", "Ru 0.77 2.52 4.78", "Ru 1.58 0.06 5.10", "Ru -1.57 13.49 5.38", "Ru -0.76 10.97 5.60", "Ru 3.12 8.41 5.71", "Ru -0.79 5.86 5.79", "Ru 3.11 3.33 5.91", "Ru 3.91 0.85 6.15", "Ru 0.78 14.28 6.44", "Ru 1.57 11.78 6.68", "Ru 0.79 9.23 6.80", "Ru 1.55 6.68 6.88", "Ru 0.77 4.13 7.00", "Ru 1.56 1.63 7.23", "Ru -1.57 15.06 7.53", "Ru -0.77 12.58 7.77", "Ru 3.13 10.05 7.89", "Ru -0.78 7.49 7.97", "Ru 3.10 4.94 8.08", "Ru 3.91 2.42 8.29", "Ru 0.77 15.85 8.58", "Ru 1.57 13.39 8.89", "Ru 0.80 10.88 9.02", "Ru 1.55 8.32 9.10", "Ru 0.78 5.77 9.17", "Ru 1.55 3.22 9.35", "Ru 0.75 0.71 9.65", "Ru -0.75 14.18 10.00", "Ru -1.54 11.68 10.12", "Ru -0.78 9.14 10.18", "Ru 3.11 6.58 10.24", "Ru 3.91 4.04 10.35", "Ru 3.08 1.46 10.71", "Ru 1.61 14.96 11.19", "Ru 0.79 12.47 11.29", "Ru 1.59 9.93 11.35", "Ru 0.76 7.38 11.39", "Ru 1.56 4.84 11.45", "Ru 0.72 2.30 11.75", "Ru -0.72 15.78 12.33", "Ru -1.53 13.25 12.40", "Ru -0.76 10.68 12.42", "Ru 3.11 8.14 12.44", "Ru -0.80 5.62 12.46", "Ru 3.06 3.10 12.53", "Ru 4.05 0.67 13.68", "Ru 0.83 14.07 13.68", "Ru 1.59 11.47 13.68", "Ru 0.77 8.91 13.68", "Ru 1.55 6.38 13.68", "Ru 0.71 3.92 13.68", "Ru 3.06 3.10 14.83", "Ru -0.80 5.62 14.90", "Ru 3.11 8.14 14.92", "Ru -0.76 10.68 14.94", "Ru -1.53 13.25 14.96", "Ru -0.72 15.78 15.03", "Ru 0.72 2.30 15.61", "Ru 1.56 4.84 15.91", "Ru 0.76 7.38 15.97", "Ru 1.59 9.93 16.01", "Ru 0.79 12.47 16.07", "Ru 1.61 14.96 16.16", "Ru 3.08 1.46 16.65", "Ru 3.91 4.04 17.01", "Ru 3.11 6.58 17.12", "Ru -0.78 9.14 17.17", "Ru -1.54 11.68 17.24", "Ru -0.75 14.18 17.36", "Ru 0.75 0.71 17.70", "Ru 1.55 3.22 18.01", "Ru 0.78 5.77 18.19", "Ru 1.55 8.32 18.26", "Ru 0.80 10.88 18.33", "Ru 1.57 13.39 18.46", "Ru 0.77 15.85 18.78", "Ru 3.91 2.42 19.06", "Ru 3.10 4.94 19.28", "Ru -0.78 7.49 19.38", "Ru 3.13 10.05 19.47", "Ru -0.77 12.58 19.59", "Ru -1.57 15.06 19.83", "Ru 1.56 1.63 20.12", "Ru 0.77 4.13 20.35", "Ru 1.55 6.68 20.48", "Ru 0.79 9.23 20.56", "Ru 1.57 11.78 20.68", "Ru 0.78 14.28 20.91", "Ru 3.91 0.85 21.21", "Ru 3.11 3.33 21.44", "Ru -0.79 5.86 21.57", "Ru 3.12 8.41 21.65", "Ru -0.76 10.97 21.76", "Ru -1.57 13.49 21.97", "Ru 1.58 0.06 22.26", "Ru 0.77 2.52 22.57", "Ru 1.54 5.03 22.70", "Ru 0.79 7.59 22.78", "Ru 1.57 10.14 22.85", "Ru 0.79 12.69 23.03", "Ru 1.59 15.19 23.33", "Ru 3.09 1.72 23.68", "Ru 3.89 4.23 23.80", "Ru 3.12 6.77 23.86", "Ru -0.77 9.32 23.92", "Ru -1.57 11.87 24.03", "Ru -0.74 14.45 24.39", "Ru 0.74 0.95 24.87", "Ru 1.55 3.44 24.97", "Ru 0.76 5.98 25.03", "Ru 1.58 8.53 25.07", "Ru 0.79 11.07 25.13", "Ru 1.62 13.61 25.43", "Ru 3.06 0.12 26.01", "Ru 3.87 2.66 26.08", "Ru 3.10 5.23 26.10", "Ru -0.77 7.77 26.12", "Ru 3.14 10.28 26.13", "Ru -0.72 12.80 26.21"]}, "notes_on_the_results": {"doubts": ["In r²SCAN the cleaved cell is spin-polarised."]}, "run_times": ["search for the boundary's low forms, on the learned potential NEP89 (in LAMMPS) and the learned potential PET-MAD, 4 runs: 681 to 1,503 s each on 16 vCPUs (AMD EPYC).", "r²SCAN relaxation of the bulk, in our DFT code (2 atoms): 21 s on 16 vCPUs (AMD EPYC).", "r²SCAN relaxation of one form of the boundary, with single points of it and of the perfect crystal, in our DFT code, 3 runs (140 to 150 atoms): 278 to 901 s each on 32 vCPUs (AMD EPYC, Intel Xeon).", "r²SCAN single points of the bicrystal and the perfect crystal, in our DFT code (148 atoms): 1,166 s on 32 vCPUs (AMD EPYC).", "search for the weakest cut, on the learned potential PET-MAD (148 atoms): 109 s on 16 vCPUs (AMD EPYC).", "r²SCAN relaxation and single point of the cleaved cell, in our DFT code (148 atoms): 9,552 s on 32 vCPUs (AMD EPYC).", "r²SCAN relaxation and single point of the cleaved cell, in our DFT code, in which at least one calculation stopped for want of memory (148 atoms): 15,851 s on 32 vCPUs (Intel Xeon).", "r²SCAN relaxation and single point of the cleaved cell, in our DFT code, 2 runs (78 to 148 atoms): 119 to 492 s each on one H100.", "PBEsol relaxation of the bulk, in our DFT code (2 atoms): 17 s on 16 vCPUs (AMD EPYC).", "PBEsol single points of the bicrystal and the perfect crystal, in our DFT code (148 atoms): 44 s on one H100.", "PBEsol single point of the cleaved cell, in our DFT code (148 atoms): 63 s on one H100.", "RPBE relaxation of the bulk, in our DFT code (2 atoms): 17 s on 16 vCPUs (AMD EPYC).", "RPBE single points of the bicrystal and the perfect crystal, in our DFT code (148 atoms): 57 s on one H100.", "RPBE single point of the cleaved cell, in our DFT code (148 atoms): 68 s on one H100.", "r²SCAN single points of the bicrystal and the perfect crystal, in our DFT code, 2 runs (140 to 150 atoms): 85 to 128 s each on one H100.", "search for the perfect crystal's weakest flat cut, on the learned potential PET-MAD (78 atoms): 58 s on 8 vCPUs (AMD EPYC)."]}